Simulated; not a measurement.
{"property": "capture of carriers at a defect's level", "host": "α-quartz SiO₂", "formula": "SiO2", "space_group": "P3_221", "defect": "As on a site of O", "symbol": "As_O", "level": "(+2/+1)", "method": "Every value is calculated by DFT, and not measured, in our plane-wave PAW DFT code. Each is under its method's name: the screened hybrid HSE06; DD-r²SCAN, which is r²SCAN with a share of 1/ε∞ = 0.417 of unscreened exact exchange; the middle-range hybrid HISS; or plain r²SCAN, whose gap is too narrow. The cell has 144 sites, on r²SCAN's lattice, with one mean-value k-point and smooth cutoffs centred on 510 eV (HSE06 and HISS) and 540 eV (DD-r²SCAN and r²SCAN). Each charge's start came from a search of many sites, shapes and spins in r²SCAN and HSE06, or from further HSE06 relaxations that bettered it. HSE06 relaxed those starts. To find two states that a downhill path joins, one charge's structure is then given the other charge and relaxed. Each method relaxed both states at those spins, and followed each along the line through the minima, with closed shells kept unpolarised. Lower electronic states were searched for at both minima's structures, and not at the other points. The points take a looser SCF tolerance than the default, which moved a test's energy by under 0.2 meV. Where the carrier leaves its orbital on the defect, the difference of the two curves is extended as a straight line. Levels have Kumagai and Oba's correction (Phys. Rev. B 89, 195205), and count from that method's own band edges. The ions beyond the cell are added, as a second vibration that a point charge displaces, to the relaxation energies, Huang–Rhys factors, light, barriers and cross-sections. Cross-sections follow Alkauskas, Yan and Van de Walle (Phys. Rev. B 90, 075202), on each method's anharmonic curves. All take HSE06's electron–phonon coupling with the bands within 26 meV of the edge, uncorrected for the cell's charge, and a point charge's Sommerfeld factor at HSE06's harmonic mean mass. That analysis is by our own code. There is no spin–orbit coupling, dispersion term, vibrational entropy or narrowing of the gap by vibrations.", "lab_check": {"result": "This kind missed most of the marks that were set before it was compared with measurements. Only its levels passed. The figures are HSE06's, mostly for Si, Ge and GaN, and no gate oxide or silicon nitride was checked.", "levels": "Passed in HSE06 and DD-r²SCAN, and missed in the other two. 55 of 57 were found, and missed by 0.13 eV on average (10% of the gap), and by up to 0.67. DD-r²SCAN's missed by 0.13, HISS's by 0.18 and r²SCAN's by 0.28. Differences within a host missed by 0.14 eV, which is 90% of their mean size, though those over 0.2 eV had the right sign in 93% of pairs. The only three in oxides (Ga₂O₃ and ZnO) were all about 0.4 eV too shallow (34 to 71% of their depth). HSE06's gaps of GaN and AlN are 8% too narrow, and the other hybrids' 5 to 16% too wide. Oxides' gaps may be further off.", "relaxation_energies": "Missed. 20 were too large by 0.17 eV on average (53% of the measured mean), as an offset and not a factor, and the other hybrids' were larger still. In GaN about 0.07 eV of that comes from how the measured ones are defined. Changes within a host were good to 28%, and those over 0.1 eV had the right sign in 96% of pairs. Ten phonon energies were 37% too low, largely as they leave out the ions beyond the cell.", "light": "Missed. All 16 energies were too low, by 0.45 eV on average (17%; DD-r²SCAN's missed by 12% and HISS's by 11%) and by up to 1.3 in ZnO, though changes over 0.2 eV within a host all had the right sign. Ten widths in GaN were within 11% on average, but their order was unreliable.", "cross_sections": "Missed badly. 30 of 44 got a value. The 16 that release under three times their relaxation energy were off by a median factor of 10, and by up to 10⁵. The other 14 were off by a median factor of about 6,000, and by up to 10¹⁰ or more, nearly all too low, as were all 7 at attractive centres.", "barriers": "Missed. The cross-sections' own had a value for only 11, which missed by 0.02 eV on average, or as much as their size. Of the 16 classical barriers on the curves, 8 were under 0.1 eV, and the rest were 0.12 to 2.3 eV. So a high barrier or a small cross-section here doesn't show that the real capture is slow."}, "known_error": "A random sample, of 69 levels of 25 defects, was repeated in HSE06 in a cell about twice as large, at one k-point. In gaps over 2 eV the levels moved by 0.3% of the gap on average, the relaxation energies by 1.5% of their mean and the barriers by 5% of theirs. In narrower gaps those were 1.3%, 7% and 27%, the last mostly in a few cases. Cross-sections typically moved under twofold, but at worst by over 10⁵ (in Ge). By the later, fuller set of those repeats, about one in nine distances between the minima, and one in seven Huang–Rhys factors, moved by 10% or more. Searching 26 crossings in all coordinates changed their barriers by about 20% of their mean, and lowered 5 by over 0.1 eV. In a small cell, VASP's HSE06 repeated 172 sums of the two relaxation energies to 0.3% of their mean in the wider gaps, and to 0.5% in the narrower. In one more it ended in another electronic state, and was 55% higher. A barrier that rests on an extended curve is rough. Searching 47 defects again, with three times the random moves, found a state that was over 0.1 eV lower at 5 of their 154 stable charges (3%), all in oxides.", "definitions": "Q is the mass-weighted distance along the straight line from the higher charge's minimum (x = 0) to the lower's (x = 1). A charge's relaxation energy is its energy at the other's structure above its own minimum. Its phonon energy is from the cell's curvature along Q about that minimum, and its Huang–Rhys factor counts the phonons in its relaxation. A barrier on the curves is the least classical energy at which the two states meet, with the carrier at its band's edge. Tunnelling or a crossing off the line can make a real activation energy far lower, and a repulsive centre's field adds to it. Marcus's is (released − λ)²/4λ, for the mean relaxation energy λ, where the two are within twofold. A capture is inverted if it releases more than the final charge's relaxation energy. Light's energies are vertical ones, between the level and that band's edge. They're given where they lie in the gap and both charges keep the carrier on the defect, and don't show that it glows. A width is at half height, for a Gaussian. It takes one vibration along the line for all those in the cell, and so is narrower than they would give wherever soft and stiff ones both take part. A cross-section is for direct capture by many phonons alone, into one final structure, and is the coefficient over √(3kT/m), with the density-of-states mass. It leaves out capture through excited or hydrogen-like states, other vibrations, Auger capture and light, so a real one can be far larger. The carrier is taken to be in its band, though many oxides trap holes by themselves. A host's atom between the sites, with an empty site beside it, has sometimes just swung aside by about 1 Å, with its bonds whole. A small v is a vacancy.", "notes_with_values_in_HSE06_unless_they_name_another_method": ["Some of these results are doubtful; see the notes after them."], "band_gap_eV": {"HSE06": 7.82, "DD-r²SCAN": 10.58, "HISS": 8.97, "r²SCAN": 6.61}, "level_above_valence_band_eV": {"HSE06": 3.26, "DD-r²SCAN": 4.94, "HISS": 3.93, "r²SCAN": 2.41}, "distance_between_the_minima_u½Å": {"HSE06": 2.16, "DD-r²SCAN": 2.29, "HISS": 2.2, "r²SCAN": 2.17}, "longest_move_of_an_atom_Å": {"HSE06": 0.14, "DD-r²SCAN": 0.15, "HISS": 0.14, "r²SCAN": 0.14}, "part_of_each_relaxation_energy_from_ions_beyond_the_cell_eV": 0.33, "states": [{"charge": 2, "net_spin_μB": 1, "structure_in_HSE06": "One Si lies between the sites, with 4 O at 1.58 to 1.77 Å. One As lies between the sites, with 1 O at 2.07 Å and 1 Si at 2.38 Å. A 2-fold site of O is empty, 3.13 Å from the Si and 1.05 Å from the As. A 4-fold site of Si is empty, 1.52 Å from the Si and 1.97 Å from the As. The two empty sites are 1.62 Å apart. Those two atoms are 3.35 Å apart.", "relaxation_energy_eV": {"HSE06": 0.99, "DD-r²SCAN": 1.04, "HISS": 1.03, "r²SCAN": 0.96}, "phonon_energy_meV": {"HSE06": 35, "DD-r²SCAN": 35, "HISS": 36, "r²SCAN": 34}, "Huang_Rhys_factor": {"HSE06": 21.0, "DD-r²SCAN": 23.0, "HISS": 22.0, "r²SCAN": 21.0}}, {"charge": 1, "net_spin_μB": 0, "structure_in_HSE06": "One Si lies between the sites, with 4 O at 1.58 to 1.81 Å. One As lies 0.94 Å from a 2-fold site of O, with 2 O at 2.23 to 2.85 Å and 1 Si at 2.28 Å. A 4-fold site of Si is empty, 1.45 Å from the Si and 1.87 Å from the As. Those two atoms are 3.20 Å apart.", "relaxation_energy_eV": {"HSE06": 1.01, "DD-r²SCAN": 1.05, "HISS": 1.04, "r²SCAN": 0.98}, "phonon_energy_meV": {"HSE06": 34, "DD-r²SCAN": 33, "HISS": 35, "r²SCAN": 34}, "Huang_Rhys_factor": {"HSE06": 22.0, "DD-r²SCAN": 24.0, "HISS": 23.0, "r²SCAN": 22.0}}], "electron_capture": {"reaction": "As_O(+2) + e⁻ → As_O(+1)", "centre": "attractive", "energy_released_eV": {"HSE06": 4.57, "DD-r²SCAN": 5.64, "HISS": 5.05, "r²SCAN": 4.2}, "barrier_on_the_curves_eV": {"HSE06": "over 2.5", "DD-r²SCAN": "over 2.5", "HISS": "over 2.5", "r²SCAN": "over 2.5"}, "Marcus's_barrier_eV": {"HSE06": "over 2.5", "DD-r²SCAN": "over 2.5", "HISS": "over 2.5", "r²SCAN": "over 2.5"}, "emitted_light_eV": {"HSE06": 3.56, "DD-r²SCAN": 4.59, "HISS": 4.0, "r²SCAN": 3.22}, "its_width_at_0_K_eV": {"HSE06": 0.6, "DD-r²SCAN": 0.61, "HISS": 0.61, "r²SCAN": 0.59}, "absorbed_light_that_frees_the_carrier_eV": {"HSE06": 5.56, "DD-r²SCAN": 6.68, "HISS": 6.08, "r²SCAN": 5.16}, "doubts_on_the_cross_section": "In HSE06 the capture releases over three times its relaxation energy, where one vibration gives far too little, and other routes usually take over. An attractive centre often captures much faster through its hydrogen-like states.", "direct_multiphonon_cross_section_at_300_K_cm²": {"HSE06": "under 1e-24", "DD-r²SCAN": "under 1e-24", "HISS": "under 1e-24", "r²SCAN": "under 1e-24"}, "in_HSE06": {"coupling_eV_per_u½Å": 0.0047, "coupling_taken_at": "As_O(+1)", "Sommerfeld_factor_at_300_K": 51.0}}, "hole_capture": {"reaction": "As_O(+1) + h⁺ → As_O(+2)", "centre": "repulsive", "energy_released_eV": {"HSE06": 3.26, "DD-r²SCAN": 4.94, "HISS": 3.93, "r²SCAN": 2.41}, "barrier_on_the_curves_eV": {"DD-r²SCAN": "over 2.5"}, "Marcus's_barrier_eV": {"HSE06": 1.27, "DD-r²SCAN": "over 2.5", "HISS": 2.01, "r²SCAN": 0.53}, "emitted_light_eV": {"HSE06": 2.26, "DD-r²SCAN": 3.9, "HISS": 2.9, "r²SCAN": 1.45}, "its_width_at_0_K_eV": {"HSE06": 0.59, "DD-r²SCAN": 0.59, "HISS": 0.6, "r²SCAN": 0.58}, "absorbed_light_that_frees_the_carrier_eV": {"HSE06": 4.26, "DD-r²SCAN": 5.99, "HISS": 4.97, "r²SCAN": 3.39}, "no_cross_section": "No usable electron–phonon coupling was obtained."}, "agreement_between_methods": {"the_level_lies": {"in the gap's lower half": "HSE06, DD-r²SCAN, HISS and r²SCAN"}, "the_lower_barrier_on_the_curves_is": {"the hole's": "HSE06, HISS and r²SCAN", "neither, within 0.05 eV or both too high": "DD-r²SCAN"}, "the_electron's_capture_is": {"inverted": "HSE06, DD-r²SCAN, HISS and r²SCAN"}, "the_hole's_capture_is": {"inverted": "HSE06, DD-r²SCAN, HISS and r²SCAN"}, "range_of_λ_among_the_hybrids_as_percent_of_its_mean": 4}, "atoms_in_HSE06": {"orbital_that_takes_the_carrier": "By Löwdin's projections at x = 0.5 and one k-point, which can make like atoms differ, it has 84% on As1 (mostly p), and 0% on the half of the atoms that is furthest from the defect.", "bonds_and_near_distances_that_change_most_Å_from_+2_to_+1": ["O5–As1 2.069 → 2.235", "Si2–As1 2.379 → 2.281", "Si1–O4 1.770 → 1.814", "Si4–O5 1.720 → 1.679", "Si3–O5 1.708 → 1.668", "Si2–O6 1.594 → 1.620"], "columns": "atom | place at x = 0, in Å from the defect's middle | move to x = 1, in Å | moments at x = 0 and 1, in μB | Bader charges likewise", "nearest_atoms": ["Si1 | -1.36 0.63 -1.28 | 0.04 0.00 0.06 | 0.01 0.00 | 3.33 3.32", "As1 | 1.26 0.07 0.72 | -0.08 -0.10 -0.07 | 0.75 0.00 | 0.19 -0.43", "O1 | -1.66 -0.92 -1.26 | 0.00 0.01 0.03 | 0.00 0.00 | -1.66 -1.67", "O2 | -1.66 1.30 0.12 | -0.08 0.10 -0.03 | 0.02 0.00 | -1.68 -1.69", "O3 | 0.13 0.83 -1.82 | 0.00 0.00 -0.03 | 0.00 0.00 | -1.67 -1.68", "Si2 | 1.20 -2.11 1.67 | -0.03 0.03 -0.02 | 0.04 0.00 | 3.07 2.99", "O5 | 2.14 1.26 2.17 | 0.01 0.04 0.00 | 0.01 0.00 | -1.56 -1.61", "O6 | 0.00 -2.44 2.67 | 0.01 -0.08 0.02 | 0.01 0.00 | -1.67 -1.68", "O7 | 3.78 1.18 0.19 | 0.09 0.09 -0.04 | 0.03 0.00 | -1.67 -1.68", "Si3 | 0.86 1.89 3.11 | 0.01 0.00 -0.04 | 0.02 0.00 | 3.34 3.35"]}, "curves_in_HSE06": {"columns": "x | Q in u½Å | the cell's energy in eV above its own minimum, of As_O(+2) | of As_O(+1). Brackets mark a point that the curve leaves out, as one charge's electrons are changing their state there or before it, and a dash one that wasn't obtained.", "points": ["-1.83 | -3.96 | 2.618 | 5.768", "-1.37 | -2.96 | 1.414 | 3.980", "-0.91 | -1.98 | 0.611 | 2.555", "-0.46 | -0.99 | 0.147 | 1.451", "0.00 | 0.00 | 0.000 | 0.676", "0.25 | 0.54 | 0.043 | 0.377", "0.50 | 1.08 | 0.169 | 0.167", "0.75 | 1.62 | 0.375 | 0.041", "1.00 | 2.16 | 0.659 | 0.000", "1.46 | 3.16 | 1.379 | 0.138", "1.96 | 4.24 | 2.441 | 0.599", "2.46 | 5.33 | 3.817 | 1.401", "3.00 | 6.48 | 5.565 | 2.602"]}, "host_crystal": {"primitive_cell_Å": ["4.9192 0.0000 0.0000", "-2.4596 4.2602 0.0000", "0.0000 0.0000 5.4160"], "supercell_matrix": [[-2, 1, 0], [-2, -3, 0], [2, 1, 2]], "nearest_image_Å": 13, "means_over_directions_in_r²SCAN": {"optical_permittivity": 2.4, "static_permittivity": 4.5, "mean_longitudinal_optical_phonon_meV": 124}, "masses_of_one_band_and_valley_in_HSE06": {"electron": {"density_of_states": 0.49, "harmonic_mean": 0.49}, "hole": {"density_of_states": 4.2, "harmonic_mean": 3.0}}}, "notes_on_the_results": {"notes_with_values_in_HSE06_unless_they_name_another_method": ["In As_O(+2), As has left its site.", "This As_O(+1) lies 1.13 eV above the lowest that was found at that charge, and so is metastable. The level between the two charges' lowest states is at 2.13 eV from the valence band's edge.", "At its own structure As_O(+1) has a lower electronic state than the one whose values are given: by 0.07 eV in DD-r²SCAN (net spin 0 μB) and 0.06 eV in r²SCAN (net spin 0 μB).", "A level that involves a strongly relaxed state can depend on the cell. "]}, "run_times": ["HSE06 relaxation and search for lower electronic states in our DFT code, 2 runs (144 atoms): 18 to 24 s each on one H200.", "HSE06 relaxation and search for lower electronic states in our DFT code, 2 runs (144 atoms): 18 to 22 s each on one H100.", "HSE06 in our DFT code: both charges' relaxations, the points of both curves, and the searches for lower electronic states (144 atoms): 109 s on one H200.", "HSE06 relaxation of the perfect supercell, and band edges in the primitive cell, in our DFT code (144 atoms): 15 s on one H200.", "HSE06 electron–phonon couplings with the band edges in our DFT code (144 atoms): 98 s on one H200.", "DD-r²SCAN in our DFT code: both charges' relaxations, the points of both curves, and the searches for lower electronic states (144 atoms): 261 s on one H200.", "DD-r²SCAN relaxation of the perfect supercell, and band edges in the primitive cell, in our DFT code (144 atoms): 14 s on one H200.", "HISS in our DFT code: both charges' relaxations, the points of both curves, and the searches for lower electronic states (144 atoms): 161 s on one H200.", "HISS relaxation of the perfect supercell, and band edges in the primitive cell, in our DFT code (144 atoms): 24 s on one H200.", "r²SCAN in our DFT code: both charges' relaxations, the points of both curves, and the searches for lower electronic states (144 atoms): 1,297 s on 32 vCPUs (AMD EPYC).", "r²SCAN relaxation of the perfect supercell, and band edges in the primitive cell, in our DFT code (144 atoms): 10 s on 32 vCPUs (AMD EPYC)."]}